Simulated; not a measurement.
{"formula": "Al8SbAs7", "space_group": "F-43m", "property": "a dopant's or impurity's charge states, levels and formation energy", "of": {"defect": "C on Al's site", "site": ["Al", "16e", 0.13, 0.13, 0.13]}, "series": ["Guests on Al's site in Al8SbAs7 (F-43m)", "C on Al's site in different crystals"], "results": {"r²SCAN": {"method": {"name": "r²SCAN supercell at one k-point, searched from several starting structures in PBEsol, corrected for its size, and set against HSE06's band edges, with the energies of the states that are stable or nearly so from a larger supercell of 128 atoms at four k-points", "program": "VASP 6.6.1 for the supercells and the alignment of the band edges, and our DFT code for the host's permittivities, gap in HSE06 and competing phases, with our own scripts for the search, the relaxations and the size correction", "known_error": "As it's run here, 16 levels of single donors were 0.12 eV from measured ones on average, or 39% of their mean depth. It gave no value for 4 more, which may be the harder ones. The tests of the method as it's run here weren't blind: the calculation, and our rules for which values count, were refined after results on those cases had been seen, though nothing was fitted to them. With earlier builds and no larger supercell, a blind test missed our pass mark on 20 donors, whose depths were 0.15 eV from measured ones on average (75% of the mean depth). Formation energies were checked only for 8 interstitial 3d metals in Si, and were 0.43 eV (16%) from measured ones on average, and mostly too low.", "formation_energies": "They are VASP's, all raised by 0.03 eV, which is our DFT code's difference from it on single points at a charge of +1, each with its own elements. That is because VASP's PAW files here are lighter."}, "values": {"host_band_gap_in_HSE06_eV": 1.65, "stable_charges": [1, 0, -1], "transition_levels": [{"charges": "+1/0", "above_valence_band_eV": 1.15, "below_conduction_band_eV": 0.5}, {"charges": "0/-1", "above_valence_band_eV": 1.57, "below_conduction_band_eV": 0.09}], "formation_energy_with_fermi_level_at_valence_band_top_eV": {"+1": 3.44, "0": 4.58, "-1": 6.15}, "formation_energy_with_fermi_level_in_mid_gap_eV": 4.26, "growth_for_these_energies": {"favours_the_defect": "most", "chemical_potentials_from_elements_at_0_K_eV": {"C": 0.0, "Al": -0.54}, "in_equilibrium_with": ["the phases into which the crystal would decompose, in its place", "elemental C", "elemental Sb", "solid AlSb from the Materials Project"]}, "unpaired_electrons": {"+1": 0, "0": 1, "-1": 0}}, "bader_charges": {"method": "Bader's partition of r²SCAN's density in our DFT code, on VASP's structures and spins, in units of e. They are usually much smaller than formal charges.", "by_the_cell's_charge": {"+1": {"guest": -0.9, "atom_that_it_replaces": 2.07, "nearest_neighbours": [{"element": "Sb", "count": 1, "mean_charge": -0.98, "in_the_perfect_crystal": -1.96}, {"element": "As", "count": 3, "mean_charge": -1.16, "in_the_perfect_crystal": -2.09}]}, "0": {"guest": -0.8, "atom_that_it_replaces": 2.07, "nearest_neighbours": [{"element": "Sb", "count": 1, "mean_charge": -1.11, "in_the_perfect_crystal": -1.96}, {"element": "As", "count": 3, "mean_charge": -1.32, "in_the_perfect_crystal": -2.09}]}, "−1": {"guest": -0.68, "atom_that_it_replaces": 2.07, "nearest_neighbours": [{"element": "Sb", "count": 1, "mean_charge": -1.25, "in_the_perfect_crystal": -1.96}, {"element": "As", "count": 3, "mean_charge": -1.5, "in_the_perfect_crystal": -2.09}]}}}, "second_code": {"method": "Our DFT code repeated the stable states in r²SCAN as single points on VASP's structures and spins, with its own PAW files and its own energies of the elements. It then searched each for a lower electronic state, with the spin free and the atoms held. The structures, the band edges, any change in a larger supercell and any hydrogen-like estimate are taken from the first calculation, so those aren't checked.", "levels_above_valence_band": {"(+1/0)": {"VASP_eV": 1.15, "dft_eV": 1.16, "difference_as_percent_of_the_gap": 0.7}, "(0/−1)": {"VASP_eV": 1.57, "dft_eV": 1.57, "difference_as_percent_of_the_gap": 0.5}}, "formation_energy_from_the_elements_in_mid_gap": {"VASP_eV": 4.77, "dft_eV": 4.8, "difference_as_percent": 0.7}, "search_by_charge": {"+1": "It found no state more than 0.05 eV lower.", "0": "It found no state more than 0.05 eV lower.", "−1": "It found no state more than 0.05 eV lower."}}, "g0w0": {"method": "Our DFT code ran G₀W₀ from r²SCAN, without spin–orbit coupling, on the host's own cell, with a k-mesh of 2×2×2, and on the defect's closed shells, with the supercell's 64 sites and one k-point. A closed shell's quasiparticle gives the level with the atoms held, and our own code corrects that for the cell's size, taking its charge as a point. VASP's energy of the relaxation that follows is added where an electron leaves, and subtracted where one arrives. A level that takes several electrons at once is the mean of its steps. These levels weren't converged in the cell's size or checked against measurements, and a d or f level can depend strongly on the functional from which G₀W₀ starts.", "host's_gap_eV": 1.96, "levels": {"(+1/0)": {"r²SCAN's_level_as_percent_of_HSE06's_gap": 70, "G₀W₀'s_level_above_its_valence_band_eV": 1.37, "as_percent_of_its_gap": 70, "steps": [{"from_charge": 1, "to_charge": 0, "G₀W₀'s_level_with_the_atoms_held_eV": 1.57, "r²SCAN's_relaxation_energy_eV": 0.17, "change_in_a_larger_supercell_eV": -0.02}]}}}}, "HSE06": {"method": {"name": "HSE06 supercell at one k-point, with the atoms relaxed from where r²SCAN left them after a search in PBEsol, and corrected for its size, with r²SCAN's changes of energy in a larger supercell of 128 atoms at four k-points", "program": "Our DFT code, after the semilocal runs in VASP 6.6.1, with our own scripts for the search, the relaxations and the size correction", "known_error": "As it's run here, 19 levels of single donors were 0.10 eV from measured ones on average, or 32% of their mean depth. It gave no value for 1 more, which may be the harder ones. The tests of the method as it's run here weren't blind: the calculation, and our rules for which values count, were refined after results on those cases had been seen, though nothing was fitted to them. With an earlier build of VASP, no larger supercell and the atoms held, a blind test missed our pass mark on 20 donors, whose depths were 0.13 eV from measured ones on average (59% of the mean depth)."}, "values": {"host_band_gap_eV": 1.66, "stable_charges": [1, 0, -1], "transition_levels": [{"charges": "+1/0", "above_valence_band_eV": 1.24, "below_conduction_band_eV": 0.42}, {"charges": "0/-1", "above_valence_band_eV": 1.62, "below_conduction_band_eV": 0.04}], "capture_of_a_carrier": {"check_of_the_relaxation_energy": {"method": "r²SCAN in VASP, on its own structures, corrected for each cell's size", "in_the_first_supercell_at_one_k_point_eV": 0.12, "in_128_atoms_with_four_k_points_eV": 0.17}, "charge_before": 0, "captures": "hole", "zero_phonon_line_eV": 1.24, "relaxation_energy_eV": 0.15, "mean_phonon_energy_meV": 36, "huang_rhys_factor": 4.2, "classical_barrier_to_nonradiative_capture_eV": 1.95, "emission_peak_if_radiative_eV": 1.09, "emission_width_at_300_K_eV": 0.22}}}, "DD-RSH-CAM": {"method": {"name": "DD-RSH-CAM supercell at one k-point, with the atoms relaxed from where r²SCAN left them after a search in PBEsol, and corrected for its size, with r²SCAN's changes of energy in a larger supercell of 128 atoms at four k-points", "program": "Our DFT code, after the semilocal runs in VASP 6.6.1, with our own scripts for the search, the relaxations and the size correction", "known_error": "As it's run here, 20 levels of single donors were 0.15 eV from measured ones on average, or 50% of their mean depth, and mostly too deep. The tests of the method as it's run here weren't blind: the calculation, and our rules for which values count, were refined after results on those cases had been seen, though nothing was fitted to them. With an earlier build of VASP, no larger supercell and the atoms held, a blind test missed our pass mark on 17 donors, whose depths were 0.19 eV from measured ones on average (79% of the mean depth)."}, "values": {"host_band_gap_eV": 1.78, "stable_charges": [1, 0, -1], "transition_levels": [{"charges": "+1/0", "above_valence_band_eV": 1.24, "below_conduction_band_eV": 0.55}, {"charges": "0/-1", "above_valence_band_eV": 1.63, "below_conduction_band_eV": 0.15}], "capture_of_a_carrier": {"check_of_the_relaxation_energy": {"method": "r²SCAN in VASP, on its own structures, corrected for each cell's size", "in_the_first_supercell_at_one_k_point_eV": 0.12, "in_128_atoms_with_four_k_points_eV": 0.17}, "charge_before": 0, "captures": "hole", "zero_phonon_line_eV": 1.24, "relaxation_energy_eV": 0.15, "mean_phonon_energy_meV": 35, "huang_rhys_factor": 4.2, "classical_barrier_to_nonradiative_capture_eV": 2.0, "emission_peak_if_radiative_eV": 1.09, "emission_width_at_300_K_eV": 0.22}}}}, "formation_energy_from_the_elements_in_mid_gap": {"about": "The guest comes from its element at 0 K, and any atom that it replaces returns to its own, so no compound limits their chemical potentials. The Fermi level is in the middle of HSE06's gap, and each method has its own lowest charge there. The elements have r²SCAN's structures and magnetic orders in each method, but for weak moments and moves worth under 0.05 eV, and any change that r²SCAN found in a larger supercell is added in each. Unless it's noted otherwise, the r²SCAN and rev-vdW-DF2 values are VASP's, shifted by our DFT code's difference from it on single points in r²SCAN. The HSE06 value comes from the same code and supercells as its levels, with no dispersion forces. The rev-vdW-DF2 value comes from single points in VASP on r²SCAN's structures and spins, at each charge within 0.5 eV of the lowest in r²SCAN. HSE06's and rev-vdW-DF2's formation energies haven't been checked against measurements.", "r²SCAN": {"program": "VASP, shifted towards our DFT code", "charge": 1, "energy_eV": 4.8}, "HSE06": {"program": "our DFT code", "charge": 1, "energy_eV": 4.86, "by_charge_with_fermi_level_at_valence_band_top_eV": {"+1": 4.03, "0": 5.27, "−1": 6.89}}, "rev-vdW-DF2": {"program": "VASP, shifted towards our DFT code", "charge": 1, "energy_eV": 4.23}, "agreement": {"on_the_sign": "they agree", "spread_eV": 0.63, "spread_as_percent_of_the_mean_size": 14}}, "explaining_quantities": {"about": "These are for the first supercell, and the charges that came out stable, except those whose energy is only an estimate. Each functional relaxes from the last one's structure, and stops once it's predicted to gain under 8 meV more (16 in r²SCAN, after its first step), so distances may be a few hundredths of an Å off its own minimum, or still the last one's. One k-point can split bonds that should be equal, by as much as 6% for a soft centre in a narrow gap, and so a splitting of that size doesn't show a real distortion. A guest's move off its site may be false too. Orbitals are Kohn–Sham ones at the supercell's one k-point, which misses the band edges, and count from that functional's own valence-band top with no correction for the cell's charge, so they aren't transition levels. The nearest atoms needn't all be bonded.", "host_band_edges_on_r²SCAN's_structure_with_the_mean_potentials_aligned": {"r²SCAN": {"valence_band_top_eV": 0.0, "conduction_band_bottom_eV": 1.37}, "HSE06": {"valence_band_top_eV": -0.25, "conduction_band_bottom_eV": 1.4}}, "host_static_permittivity_in_r²SCAN_principal_values": [10.5, 10.5, 10.5], "r²SCAN": {"moments_and_shares": "within VASP's atomic spheres", "nearest_atoms_of_the_replaced_atom_Å": {"As": [2.46, 2.46, 2.46], "Sb": [2.59]}, "by_charge": {"+1": {"nearest_atoms_Å": {"As": [2.1, 2.1, 2.11], "Sb": [2.26]}, "guest_off_its_site_Å": 0.04, "largest_move_of_a_host_atom_Å": 0.37, "the_cell's_moment_μB": 0, "highest_filled_orbital": {"eV": -0.18, "percent_on_the_guest": 0}, "lowest_empty_orbital": {"eV": 1.16, "percent_on_the_guest": 24}}, "0": {"nearest_atoms_Å": {"As": [2.13, 2.15, 2.16], "Sb": [2.27]}, "guest_off_its_site_Å": 0.04, "largest_move_of_a_host_atom_Å": 0.34, "the_cell's_moment_μB": 1, "moment_on_the_guest_μB": 0.13, "highest_filled_orbital": {"eV": 0.99, "percent_on_the_guest": 24}, "lowest_empty_orbital": {"eV": 1.33, "percent_on_the_guest": 24}}, "-1": {"nearest_atoms_Å": {"As": [2.19, 2.24, 2.24], "Sb": [2.3]}, "guest_off_its_site_Å": 0.02, "largest_move_of_a_host_atom_Å": 0.28, "the_cell's_moment_μB": 0, "highest_filled_orbital": {"eV": 1.14, "percent_on_the_guest": 24}, "lowest_empty_orbital": {"eV": 1.87, "percent_on_the_guest": 3}}}}, "HSE06": {"moments_and_shares": "Hirshfeld's and Voronoi's, in our DFT code", "nearest_atoms_of_the_replaced_atom_Å": {"As": [2.46, 2.46, 2.46], "Sb": [2.58]}, "by_charge": {"+1": {"nearest_atoms_Å": {"As": [2.1, 2.1, 2.11], "Sb": [2.25]}, "guest_off_its_site_Å": 0.03, "largest_move_of_a_host_atom_Å": 0.37, "the_cell's_moment_μB": 0, "highest_filled_orbital": {"eV": -0.19, "percent_on_the_guest": 1}, "lowest_empty_orbital": {"eV": 1.6, "percent_on_the_guest": 12}}, "0": {"nearest_atoms_Å": {"As": [2.12, 2.15, 2.16], "Sb": [2.26]}, "guest_off_its_site_Å": 0.03, "largest_move_of_a_host_atom_Å": 0.33, "the_cell's_moment_μB": 1, "moment_on_the_guest_μB": 0.13, "highest_filled_orbital": {"eV": 1.15, "percent_on_the_guest": 13}, "lowest_empty_orbital": {"eV": 1.73, "percent_on_the_guest": 12}}, "-1": {"nearest_atoms_Å": {"As": [2.18, 2.24, 2.24], "Sb": [2.27]}, "guest_off_its_site_Å": 0.02, "largest_move_of_a_host_atom_Å": 0.3, "the_cell's_moment_μB": 0, "highest_filled_orbital": {"eV": 1.25, "percent_on_the_guest": 13}, "lowest_empty_orbital": {"eV": 2.17, "percent_on_the_guest": 2}}}}, "DD-RSH-CAM": {"moments_and_shares": "Hirshfeld's and Voronoi's, in our DFT code", "nearest_atoms_of_the_replaced_atom_Å": {"As": [2.46, 2.46, 2.46], "Sb": [2.58]}, "by_charge": {"+1": {"nearest_atoms_Å": {"As": [2.1, 2.1, 2.1], "Sb": [2.24]}, "guest_off_its_site_Å": 0.03, "largest_move_of_a_host_atom_Å": 0.37, "the_cell's_moment_μB": 0, "highest_filled_orbital": {"eV": -0.21, "percent_on_the_guest": 1}, "lowest_empty_orbital": {"eV": 1.69, "percent_on_the_guest": 12}}, "0": {"nearest_atoms_Å": {"As": [2.12, 2.15, 2.15], "Sb": [2.25]}, "guest_off_its_site_Å": 0.03, "largest_move_of_a_host_atom_Å": 0.34, "the_cell's_moment_μB": 1, "moment_on_the_guest_μB": 0.13, "highest_filled_orbital": {"eV": 1.06, "percent_on_the_guest": 12}, "lowest_empty_orbital": {"eV": 1.82, "percent_on_the_guest": 12}}, "-1": {"nearest_atoms_Å": {"As": [2.18, 2.23, 2.23], "Sb": [2.27]}, "guest_off_its_site_Å": 0.01, "largest_move_of_a_host_atom_Å": 0.3, "the_cell's_moment_μB": 0, "highest_filled_orbital": {"eV": 1.17, "percent_on_the_guest": 13}, "lowest_empty_orbital": {"eV": 2.28, "percent_on_the_guest": 1}}}}}, "structure": {"host": {"relaxed_in": "r²SCAN", "relaxed_by": "our DFT code", "cell": {"a": 11.485}, "sites": [["Al", "16e", 0.13, 0.13, 0.13], ["Al", "16e", 0.6246, 0.6246, 0.6246], ["Sb", "4a", 0, 0, 0], ["As", "4b", 0.5, 0.5, 0.5], ["As", "24g", 0.5005, 0.25, 0.25]], "starting_structure": "an ordered model of a disordered alloy, made by putting other elements into a structure from the Materials Project or the Crystallography Open Database and relaxing it with the learned potential PET-OMat"}, "defect_in_r²SCAN": {"supercell_vectors_Å": [[0.0, 11.485, 0.0], [-11.485, 0.0, 0.0], [0.0, 0.0, 11.485]], "the_16_nearest_atoms_from_the_guest_by_charge_Å": {"+1": [["As", 1.2, -1.24, 1.2], ["As", -1.24, 1.2, 1.2], ["As", 1.2, 1.2, -1.25], ["Sb", -1.31, -1.31, -1.3], ["Al", 0.07, 2.73, 2.72], ["Al", 2.73, 0.08, 2.72], ["Al", 2.73, 2.73, 0.06], ["Al", 2.79, -2.85, -0.09], ["Al", -2.85, 2.79, -0.09], ["Al", -0.08, -2.85, 2.79], ["Al", -2.85, -0.08, 2.79], ["Al", -0.08, 2.79, -2.85], ["Al", 2.79, -0.08, -2.85], ["Al", 0.05, -2.92, -2.93], ["Al", -2.92, 0.05, -2.93], ["Al", -2.93, -2.93, 0.04]], "0": [["As", 1.21, 1.2, -1.27], ["As", -1.29, 1.24, 1.2], ["As", 1.24, -1.29, 1.2], ["Sb", -1.3, -1.31, -1.32], ["Al", 2.71, 2.7, 0.07], ["Al", 0.03, 2.71, 2.71], ["Al", 2.72, 0.02, 2.71], ["Al", -0.08, 2.77, -2.84], ["Al", 2.77, -0.08, -2.84], ["Al", -2.85, -0.05, 2.78], ["Al", -0.04, -2.85, 2.78], ["Al", -2.86, 2.78, -0.04], ["Al", 2.79, -2.86, -0.04], ["Al", -2.92, 0.02, -2.92], ["Al", -2.92, -2.92, 0.02], ["Al", 0.03, -2.93, -2.92]], "-1": [["As", 1.22, 1.22, -1.34], ["As", -1.37, 1.29, 1.21], ["As", 1.29, -1.37, 1.21], ["Sb", -1.31, -1.31, -1.35], ["Al", 2.69, 2.69, 0.03], ["Al", -0.02, 2.71, 2.7], ["Al", 2.71, -0.02, 2.7], ["Al", -0.08, 2.75, -2.85], ["Al", 2.75, -0.08, -2.85], ["Al", -0.02, -2.86, 2.75], ["Al", -2.86, -0.02, 2.75], ["Al", 2.78, -2.89, -0.03], ["Al", -2.89, 2.78, -0.03], ["Al", -2.91, -2.91, 0.0], ["Al", -2.92, 0.0, -2.92], ["Al", 0.0, -2.92, -2.92]]}}}, "notes": {"on all the methods": ["Charges from +1 to −1 were calculated, in a supercell of 64 atoms whose images lie 11.5 Å apart. There, at one mean-value k-point, away from Γ, VASP relaxed 40 defect structures with PBEsol, and then, with r²SCAN, the best at each charge that the defect held. A relaxation stops, often at its first step in the second functional, once it is predicted to gain under 4 meV more in the first or 8 meV in the second (16 after its first step), and that gain is counted. One that runs out of steps may have up to 50 meV left. The size correction (after Kumagai and Oba) uses a static permittivity of 10.5. Of the structures in PBEsol, 20 began from random distortions on the reported site, at charges of +1, 0 and −1. Where PBEsol left other forms near the best there, the lowest few were relaxed in r²SCAN too. That stage found no clearly lower state that is counted. Each of two sites of Al had its own search through the charges. The numbers here are for the site Al1, on which the defect costs least in r²SCAN, to within 0.05 eV, at a charge of 0.", "The levels on the other site are only for information, and are from r²SCAN's energies in the first supercell, counted from HSE06's valence-band top. On Al2 it costs 1.17 eV more in mid-gap, and has (+1/0) at 0.92 eV; (0/−1) at 1.30 eV.", "Only the nearest neighbours are listed, so longer bonds may be left out.", "An element's sites are numbered in the order in which the structure lists them.", "Every value leaves out spin–orbit coupling, which in r²SCAN narrows the host's gap by 0.13 eV (9%).", "The host was relaxed with its symmetry kept. On a coarser k-mesh that both codes took, VASP's gap with the supercell's PAW files differs from our DFT code's in HSE06 by +0.020 eV (+1.2%), and in DD-RSH-CAM by +0.085 eV (+4.8%). The conduction-band bottom is set by our DFT code's gap, so depths below it from VASP's cells would change by as much against VASP's own.", "DD-RSH-CAM's share of exact exchange comes from the electronic permittivity in r²SCAN, and wasn't made self-consistent. Fitted to the screening in the random-phase approximation on r²SCAN's bands, its inverse range is 1.18 Å⁻¹.", "The search can still miss a lower structure. In 91 settled defects of a random sample, twelve further random starting structures at each charge that they held lowered the least energy at some Fermi level by over 0.1 eV in 11, in r²SCAN's first supercell. The median of those falls was 0.4 eV (17% of the gap), and the largest 1.9 eV. Counting unstable charges too, 27 of 424 states fell by over 0.1 eV. This record's values include no such further random structures.", "To scale any error here, 0.1 eV is 6% of this crystal's gap in HSE06. The tests and other runs of ours that the methods' notes cite mostly used earlier builds of the programs."], "on r²SCAN": ["Aligned by the mean electrostatic potential, HSE06's valence-band top lies 0.25 eV below r²SCAN's, and its conduction-band bottom 0.03 eV above r²SCAN's, whose gap is 1.37 eV with the supercell's settings. Unless it is said below, a deep level stays put while those edges move, so its depth changes by that edge's shift.", "With r²SCAN, VASP also relaxed the states that are stable or nearly so in a larger supercell, of 128 atoms whose images lie 16.2 Å apart, and corrected them likewise. That changed their energies by +0.05 eV at +1, +0.02 eV at 0 and +0.01 eV at −1. In that cell they and the perfect crystal were last relaxed with four k-points in place of one, which by itself changed their energies by up to 0.07 eV. The results include those changes, while the structures and the relaxation that follows a capture are the first cell's. Any other charge takes the change of the nearest one that was repeated. Counting from the valence-band top, the first cell alone gave (+1/0) at 1.18 eV; (0/−1) at 1.58 eV.", "At a charge of +1, it has 3 As at 2.10 Å and 1 Sb at 2.26 Å, where Al had 3 As at 2.46 Å and 1 Sb at 2.59 Å. At a charge of 0, with one unpaired electron and 32% of the atoms' spin on one C, it has 3 As at 2.13 to 2.16 Å and 1 Sb at 2.27 Å, where Al had 3 As at 2.46 Å and 1 Sb at 2.59 Å. At a charge of −1, it has 3 As at 2.19 to 2.24 Å and 1 Sb at 2.30 Å, where Al had 3 As at 2.46 Å and 1 Sb at 2.59 Å.", "These energies put the crystal 20 meV per atom above its competing phases of other formulas, which is within the functional's error, so it is taken as level with them, which narrows the chemical potentials' range or fixes them.", "Of that relaxation, 0.02 eV is the correction for the cell's size, mostly for the ions' polarisation beyond it. The motion and its forces are only those within the cell. By the forces that set off that motion, the phonons' mean energy is 36 meV, and so the Huang–Rhys factor is 3.2. That makes the band 0.15 eV wide at half its height in the cold, and 0.20 eV at 300 K. The two states' parabolas cross 2.3 eV up, which is the classical barrier to capture without light. Any error in HSE06's gap passes into these energies. Stiff modes rule the phonons' mean energy, so the Huang–Rhys factor is a lower bound. In our tests of an earlier version of this method in GaN, emission peaks were 0.15 to 0.9 eV too low, or 4 to 26% of its gap.", "The level (0/−1) lies so near the conduction-band bottom that the charge −1 may not be stable.", "The chemical potentials rest on energies at 0 K in r²SCAN, by our DFT code, of the elements, the host and any competing phases, each relaxed within its symmetry and searched for lower magnetic states in small cells. Those phases were picked from lists of known and predicted crystals by earlier calculations and learned potentials' estimates, so one may have been missed. Unmeasured cells that seem to be only the host with a little of the guest weren't counted."], "on HSE06": ["Our DFT code then relaxed the perfect cell and three of the defect's structures in HSE06, on the same lattice. The perfect cell's atoms moved by up to 0.01 Å, which gained 0.00 eV, and the defect's structures were given the same moves beforehand. The valence-band top and the gap of 1.66 eV are HSE06's by our DFT code for the crystal's own cell, whose atoms were relaxed likewise, but on a k-mesh and with its symmetry kept. That widened the gap by 0.01 eV.", "At each structure's end our DFT code searched for a lower electronic state, with the net spin free. The atoms were held in that search, so it can miss a state that is lower only once they have moved. For the states that count it found none more than 0.03 eV lower.", "With r²SCAN, VASP also relaxed the states that are stable or nearly so in a larger supercell, of 128 atoms whose images lie 16.2 Å apart, and corrected them likewise. That changed their energies by +0.05 eV at +1, +0.02 eV at 0 and +0.01 eV at −1. In that cell they and the perfect crystal were last relaxed with four k-points in place of one, which by itself changed their energies by up to 0.07 eV. HSE06 wasn't run in that cell, and its energies at those charges are given the same changes. Any other charge takes the change of the nearest one that was repeated.", "As the Fermi level rises through the gap, the defect's charge goes from +1 to 0, then −1. (+1/0) lies 1.24 eV above the valence-band top and 0.42 eV below the conduction-band bottom. (0/−1) lies 1.62 eV above the valence-band top and 0.04 eV below the conduction-band bottom.", "At a charge of +1, it has 3 As at 2.10 Å and 1 Sb at 2.25 Å, where Al had 3 As at 2.46 Å and 1 Sb at 2.58 Å. At a charge of 0, with one unpaired electron and 51% of the atoms' spin on one C, three As and one Sb, it has 3 As at 2.12 to 2.16 Å and 1 Sb at 2.26 Å, where Al had 3 As at 2.46 Å and 1 Sb at 2.58 Å. At a charge of −1, it has 3 As at 2.18 to 2.24 Å and 1 Sb at 2.27 Å, where Al had 3 As at 2.46 Å and 1 Sb at 2.58 Å.", "The defect's own relaxation in HSE06 gained 0.01 eV at +1, 0.01 eV at 0 and 0.01 eV at −1.", "At a charge of 0 the defect can capture a hole from the valence-band top, which frees 1.24 eV. The atoms then move, by 1.3 amu^½ Å in mass-weighted distance, and give 0.15 eV to phonons, so the emission peaks at 1.09 eV. Of that relaxation, 0.02 eV is the correction for the cell's size, mostly for the ions' polarisation beyond it. The motion and its forces are only those within the cell. By the forces that set off that motion, the phonons' mean energy is 36 meV, and so the Huang–Rhys factor is 4.2. That makes the band 0.17 eV wide at half its height in the cold, and 0.22 eV at 300 K. The two states' parabolas cross 1.9 eV up, which is the classical barrier to capture without light. Any error in HSE06's gap passes into these energies. Stiff modes rule the phonons' mean energy, so the Huang–Rhys factor is a lower bound. This hybrid's light, as it's calculated here, wasn't checked against measurement.", "The level (0/−1) lies so near the conduction-band bottom that the charge −1 may not be stable."], "on DD-RSH-CAM": ["Our DFT code then relaxed the perfect cell and three of the defect's structures in DD-RSH-CAM, on the same lattice. The perfect cell's atoms moved by up to 0.01 Å, which gained 0.00 eV, and the defect's structures were given the same moves beforehand. The valence-band top and the gap of 1.78 eV are DD-RSH-CAM's by our DFT code for the crystal's own cell, whose atoms were relaxed likewise, but on a k-mesh and with its symmetry kept. That hardly changed the gap. DD-RSH-CAM's share of exact exchange falls from 100% at short range to 12% at long range, which is the inverse of the crystal's electronic permittivity, and is half way between at 0.4 Å.", "At each structure's end our DFT code searched for a lower electronic state, with the net spin free. The atoms were held in that search, so it can miss a state that is lower only once they have moved. For the states that count it found none more than 0.03 eV lower.", "With r²SCAN, VASP also relaxed the states that are stable or nearly so in a larger supercell, of 128 atoms whose images lie 16.2 Å apart, and corrected them likewise. That changed their energies by +0.05 eV at +1, +0.02 eV at 0 and +0.01 eV at −1. In that cell they and the perfect crystal were last relaxed with four k-points in place of one, which by itself changed their energies by up to 0.07 eV. DD-RSH-CAM wasn't run in that cell, and its energies at those charges are given the same changes. Any other charge takes the change of the nearest one that was repeated.", "As the Fermi level rises through the gap, the defect's charge goes from +1 to 0, then −1. (+1/0) lies 1.24 eV above the valence-band top and 0.55 eV below the conduction-band bottom. (0/−1) lies 1.63 eV above the valence-band top and 0.15 eV below the conduction-band bottom.", "That puts (+1/0) 0.50 eV and (0/−1) 0.09 eV below HSE06's conduction-band bottom.", "At a charge of +1, it has 3 As at 2.10 Å and 1 Sb at 2.24 Å, where Al had 3 As at 2.46 Å and 1 Sb at 2.58 Å. At a charge of 0, with one unpaired electron and 52% of the atoms' spin on one C, three As and one Sb, it has 3 As at 2.12 to 2.15 Å and 1 Sb at 2.25 Å, where Al had 3 As at 2.46 Å and 1 Sb at 2.58 Å. At a charge of −1, it has 3 As at 2.18 to 2.23 Å and 1 Sb at 2.27 Å, where Al had 3 As at 2.46 Å and 1 Sb at 2.58 Å.", "The defect's own relaxation in DD-RSH-CAM gained 0.02 eV at +1, 0.02 eV at 0 and 0.02 eV at −1.", "At a charge of 0 the defect can capture a hole from the valence-band top, which frees 1.24 eV. The atoms then move, by 1.3 amu^½ Å in mass-weighted distance, and give 0.15 eV to phonons, so the emission peaks at 1.09 eV. Of that relaxation, 0.02 eV is the correction for the cell's size, mostly for the ions' polarisation beyond it. The motion and its forces are only those within the cell. By the forces that set off that motion, the phonons' mean energy is 35 meV, and so the Huang–Rhys factor is 4.2. That makes the band 0.17 eV wide at half its height in the cold, and 0.22 eV at 300 K. The two states' parabolas cross 2.0 eV up, which is the classical barrier to capture without light. Any error in DD-RSH-CAM's gap passes into these energies. Stiff modes rule the phonons' mean energy, so the Huang–Rhys factor is a lower bound. This hybrid's light, as it's calculated here, wasn't checked against measurement."]}, "run_times": ["HSE06 single point, with a search for lower states, in our DFT code, 2 runs (64 atoms): 125 to 510 s each on 8 vCPUs (AMD EPYC, Intel Xeon).", "HSE06 relaxation, with a search for lower states, in our DFT code, 4 runs (64 atoms): 144 to 1,003 s each on 8 vCPUs (AMD EPYC, Intel Xeon).", "HSE06 band edges of the host in our DFT code, 2 runs (16 atoms): 21 to 51 s each on 16 vCPUs (AMD EPYC, Intel Xeon).", "HSE06 relaxation of the host's own cell in our DFT code (16 atoms): 30 s on 8 vCPUs (AMD EPYC).", "DD-RSH-CAM single point, with a search for lower states, in our DFT code, 2 runs (64 atoms): 291 to 532 s each on 8 vCPUs (AMD EPYC, Intel Xeon).", "DD-RSH-CAM relaxation, with a search for lower states, in our DFT code, 4 runs (64 atoms): 351 to 1,912 s each on 8 vCPUs (AMD EPYC, Intel Xeon).", "DD-RSH-CAM band edges of the host in our DFT code (16 atoms): 75 s on 16 vCPUs (Intel Xeon).", "DD-RSH-CAM relaxation of the host's own cell in our DFT code (16 atoms): 45 s on 8 vCPUs (AMD EPYC).", "HSE06 single point of a reference in our DFT code, 2 runs (1 to 4 atoms): 7 to 16 s each on 8 vCPUs (AMD EPYC).", "r²SCAN single point, with a search for lower states, in our DFT code, 4 runs (64 atoms): 38 to 304 s each on 8 vCPUs (AMD EPYC, Intel Xeon).", "r²SCAN single point of a reference in our DFT code, 2 runs (1 to 4 atoms): 2 to 4 s each on 8 vCPUs (AMD EPYC).", "G₀W₀ of the host in our DFT code (16 atoms): 87 s on 16 vCPUs (Intel Xeon).", "G₀W₀ of a doped supercell in our DFT code (64 atoms): 160 s on 16 vCPUs (Intel Xeon)."]}